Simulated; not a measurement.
{"formula": "C14H14Cl2N2O4", "space_group": "P-1", "property": "electric field gradients and quadrupole couplings", "method": {"name": "r²SCAN+rVV10", "program": "dft", "known_error": "In our tests on 74 crystals, 83 quadrupole couplings of various elements lay typically 10% from the measured ones, and within 25% four times in five, though small ones can be far off."}, "notes": ["The gradients are for atoms at rest. Vzz is the tensor's principal value of largest size. A coupling is the size of eQVzz/h, for the isotope's tabulated quadrupole moment Q (Stone, IAEA, INDC(NDS)-0833, 2021). A site's number counts its element's sites in the structure's order.", "Our tests had no ²H, and no ¹⁴N in a molecule. Where water or a CH₃, NH₃ or NH₄ group turns, a measured coupling is an average, and can be far smaller.", "The remaining notes are on the crystal's structure and ground state.", "In a crystal of molecules, the gap in r²SCAN+rVV10 was typically 35 to 45% narrower than by G₀W₀ in our tests."], "caution": "Some of these results are doubtful; see the notes after them.", "structure": {"cell": {"a": 4.746, "b": 9.518, "c": 16.595, "alpha": 105.3, "beta": 96.33, "gamma": 92.22}, "sites": [["C", "2i", 0.0135, 0.1938, 0.3446], ["C", "2i", 0.0154, 0.8705, 0.8803], ["C", "2i", 0.0554, 0.2823, 0.496], ["C", "2i", 0.0165, 0.6956, 0.255], ["C", "2i", 0.1362, 0.2919, 0.4194], ["C", "2i", 0.1475, 0.2195, 0.2708], ["C", "2i", 0.1517, 0.8256, 0.5041], ["C", "2i", 0.1935, 0.9135, 0.6557], ["C", "2i", 0.2286, 0.6075, 0.2912], ["C", "2i", 0.2766, 0.9224, 0.5793], ["C", "2i", 0.3041, 0.3727, 0.3073], ["C", "2i", 0.3552, 0.3954, 0.4025], ["C", "2i", 0.4052, 0.7494, 0.9419], ["C", "2i", 0.4503, 0.245, 0.971], ["H", "2i", -0.1206, 0.6259, 0.2012], ["H", "2i", 0.1167, 0.2529, 0.6976], ["H", "2i", 0.1537, 0.3565, 0.5548], ["H", "2i", 0.1992, 0.7163, 0.8015], ["H", "2i", 0.1861, 0.9201, 1.0041], ["H", "2i", 0.218, 0.8344, 0.445], ["H", "2i", 0.2876, 0.9896, 0.7143], ["H", "2i", 0.3054, 0.1401, 0.2527], ["H", "2i", 0.339, 0.5094, 0.4361], ["H", "2i", 0.3468, 0.1367, 0.9404], ["H", "2i", 0.4384, 1.0054, 0.5785], ["H", "2i", 0.3902, 0.7326, 0.0675], ["H", "2i", 0.497, 0.3862, 0.2795], ["H", "2i", 0.4294, 0.6329, 0.5799], ["O", "2i", 0.1097, 0.4749, 0.2853], ["O", "2i", 0.1705, 0.0424, 0.103], ["O", "2i", 0.4537, 0.6619, 0.8775], ["O", "2i", 0.5301, 0.3511, 0.6782], ["N", "2i", 0.0508, 0.7911, 0.8031], ["N", "2i", 0.211, 0.853, 0.9457], ["Cl", "2i", 0.1929, 0.3747, 0.9741], ["Cl", "2i", 0.1906, 0.8348, 0.2215]], "relaxed_in": "r²SCAN+rVV10", "starting_structure": "a measured one from the Crystallography Open Database"}, "values": {"sites": {"C1": {"Vzz_1e21_V_per_m2": 2.43, "asymmetry": 0.63}, "C2": {"Vzz_1e21_V_per_m2": 2.4, "asymmetry": 0.67}, "C3": {"Vzz_1e21_V_per_m2": 2.73, "asymmetry": 0.08}, "C4": {"Vzz_1e21_V_per_m2": 4.26, "asymmetry": 0.35}, "C5": {"Vzz_1e21_V_per_m2": 2.79, "asymmetry": 0.43}, "C6": {"Vzz_1e21_V_per_m2": 2.72, "asymmetry": 0.59}, "C7": {"Vzz_1e21_V_per_m2": 2.92, "asymmetry": 0.13}, "C8": {"Vzz_1e21_V_per_m2": 2.88, "asymmetry": 0.09}, "C9": {"Vzz_1e21_V_per_m2": -3.44, "asymmetry": 0.97}, "C10": {"Vzz_1e21_V_per_m2": 2.86, "asymmetry": 0.1}, "C11": {"Vzz_1e21_V_per_m2": 4.71, "asymmetry": 0.29}, "C12": {"Vzz_1e21_V_per_m2": 0.89, "asymmetry": 0.66}, "C13": {"Vzz_1e21_V_per_m2": 3.6, "asymmetry": 0.56}, "C14": {"Vzz_1e21_V_per_m2": 4.04, "asymmetry": 0.28}, "H1": {"Vzz_1e21_V_per_m2": 2.69, "asymmetry": 0.06, "isotope": "2H", "quadrupole_coupling_size_MHz": 0.186, "highest_NQR_line_MHz": 0.142}, "H2": {"Vzz_1e21_V_per_m2": 2.67, "asymmetry": 0.06, "isotope": "2H", "quadrupole_coupling_size_MHz": 0.184, "highest_NQR_line_MHz": 0.141}, "H3": {"Vzz_1e21_V_per_m2": 2.83, "asymmetry": 0.07, "isotope": "2H", "quadrupole_coupling_size_MHz": 0.195, "highest_NQR_line_MHz": 0.15}, "H4": {"Vzz_1e21_V_per_m2": 3.14, "asymmetry": 0.21, "isotope": "2H", "quadrupole_coupling_size_MHz": 0.217, "highest_NQR_line_MHz": 0.174}, "H5": {"Vzz_1e21_V_per_m2": 2.59, "asymmetry": 0.25, "isotope": "2H", "quadrupole_coupling_size_MHz": 0.179, "highest_NQR_line_MHz": 0.145}, "H6": {"Vzz_1e21_V_per_m2": 2.9, "asymmetry": 0.08, "isotope": "2H", "quadrupole_coupling_size_MHz": 0.2, "highest_NQR_line_MHz": 0.154}, "H7": {"Vzz_1e21_V_per_m2": 2.87, "asymmetry": 0.04, "isotope": "2H", "quadrupole_coupling_size_MHz": 0.198, "highest_NQR_line_MHz": 0.151}, "H8": {"Vzz_1e21_V_per_m2": 2.64, "asymmetry": 0.04, "isotope": "2H", "quadrupole_coupling_size_MHz": 0.182, "highest_NQR_line_MHz": 0.139}, "H9": {"Vzz_1e21_V_per_m2": 2.76, "asymmetry": 0.03, "isotope": "2H", "quadrupole_coupling_size_MHz": 0.191, "highest_NQR_line_MHz": 0.144}, "H10": {"Vzz_1e21_V_per_m2": 2.73, "asymmetry": 0.06, "isotope": "2H", "quadrupole_coupling_size_MHz": 0.189, "highest_NQR_line_MHz": 0.144}, "H11": {"Vzz_1e21_V_per_m2": 2.91, "asymmetry": 0.07, "isotope": "2H", "quadrupole_coupling_size_MHz": 0.201, "highest_NQR_line_MHz": 0.154}, "H12": {"Vzz_1e21_V_per_m2": 2.64, "asymmetry": 0.07, "isotope": "2H", "quadrupole_coupling_size_MHz": 0.182, "highest_NQR_line_MHz": 0.14}, "H13": {"Vzz_1e21_V_per_m2": 2.73, "asymmetry": 0.09, "isotope": "2H", "quadrupole_coupling_size_MHz": 0.189, "highest_NQR_line_MHz": 0.146}, "H14": {"Vzz_1e21_V_per_m2": 2.69, "asymmetry": 0.02, "isotope": "2H", "quadrupole_coupling_size_MHz": 0.186, "highest_NQR_line_MHz": 0.14}, "O1": {"Vzz_1e21_V_per_m2": 15.3, "asymmetry": 0.44, "isotope": "17O", "quadrupole_coupling_size_MHz": 9.49, "highest_NQR_line_MHz": 2.75}, "O2": {"Vzz_1e21_V_per_m2": -12.2, "asymmetry": 0.78, "isotope": "17O", "quadrupole_coupling_size_MHz": 7.55, "highest_NQR_line_MHz": 2.07}, "O3": {"Vzz_1e21_V_per_m2": -15.2, "asymmetry": 0.09, "isotope": "17O", "quadrupole_coupling_size_MHz": 9.41, "highest_NQR_line_MHz": 2.82}, "O4": {"Vzz_1e21_V_per_m2": -15.0, "asymmetry": 0.07, "isotope": "17O", "quadrupole_coupling_size_MHz": 9.29, "highest_NQR_line_MHz": 2.78}, "N1": {"Vzz_1e21_V_per_m2": -7.76, "asymmetry": 0.43, "isotope": "14N", "quadrupole_coupling_size_MHz": 3.84, "highest_NQR_line_MHz": 3.29}, "N2": {"Vzz_1e21_V_per_m2": -6.8, "asymmetry": 0.52, "isotope": "14N", "quadrupole_coupling_size_MHz": 3.36, "highest_NQR_line_MHz": 2.96}, "Cl1": {"Vzz_1e21_V_per_m2": 37.7, "asymmetry": 0.02, "Vzz_axis": "towards a neighbouring C", "isotope": "35Cl", "quadrupole_coupling_size_MHz": 74.4, "highest_NQR_line_MHz": 37.2}, "Cl2": {"Vzz_1e21_V_per_m2": 37.2, "asymmetry": 0.02, "Vzz_axis": "towards a neighbouring C", "isotope": "35Cl", "quadrupole_coupling_size_MHz": 73.5, "highest_NQR_line_MHz": 36.7}}}, "ground_state": {"method": "r²SCAN+rVV10", "program": "dft", "energy_above_hull_meV_per_atom": 246, "magnetic_order": "none"}, "notes_on_the_results": {"notes": ["By Löwdin's projections, Cl1's p orbital along the axis of Vzz holds 1.26 electrons, and the two across it 1.96 each on average; Cl2's p orbital along the axis of Vzz holds 1.26 electrons, and the two across it 1.96 each on average. These counts move charge from anions to cations, so they compare only between sites with like neighbours, and to about 0.03 electron. In our tests such counts followed large changes of a gradient, but not always those of about 10%.", "Where the asymmetry is near 1, Vzz's sign and axis say little.", "The remaining notes are on the crystal's structure and ground state.", "The crystal's relaxation moved far from the starting structure.", "Its volume ends 7% smaller than in the measured structure from which it began. The calculation leaves out thermal and zero-point expansion."]}, "run_times": {"this_property": ["r²SCAN+rVV10 single point with electric field gradients (72 atoms, 56 k-points): 47 s on 16 vCPUs (Intel Xeon).", "r²SCAN+rVV10 single point (72 atoms, 56 k-points): 92 s on 16 vCPUs (Intel Xeon).", "Together these used 37 vCPU-minutes."]}}